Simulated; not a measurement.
{"formula": "Sc2NbSi2", "space_group": "P4/mbm", "property": "magnetic moments under pressure", "method": {"name": "r²SCAN, from cells of slightly less and more volume with the shape and atoms relaxed, at 0 K", "program": "dft", "known_error": "In our tests of r²SCAN on three strongly magnetic metals, the net moment's fall with pressure was within 12% of the measured one in two of them, but three times too small in YFe₂, and in 29 crystals whose d ln m/d ln V was 1 or more, another meta-GGA found no magnetic order in half, and typically differed by a factor of two in the rest."}, "caution": "The crystal's structure or ground state is in some doubt; see the notes after the results.", "structure": {"cell": {"a": 6.897, "c": 3.81}, "sites": [["Sc", "4g", 0.1755, 0.6755, 0], ["Nb", "2b", 0, 0, 0.5], ["Si", "4h", 0.3747, 0.8747, 0.5]], "relaxed_in": "r²SCAN", "starting_structure": "a calculated one from the Alexandria database"}, "values": {"log_moment_slope_with_log_volume": 2.69, "hydrostatic_bulk_modulus_GPa": 113}, "ground_state": {"method": "r²SCAN", "program": "dft", "energy_above_hull_meV_per_atom": 105, "magnetic_order": "antiferromagnetic"}, "notes_on_the_results": {"notes": ["With 2% less and more volume (steps of 0.02 in ln V), and the shape and atoms relaxed, in the same magnetic order, the pressure changes by +2.35 and −2.17 GPa, which is a bulk modulus of 113 GPa. Each 1% of volume changes a by 0.25% and c by 0.51%.", "The integral of the spin density's size, which is 0.37 μB per atom, changes by −5.48% when squeezed and by +5.27% when stretched, so d ln m/d ln V is 2.69.", "The remaining notes are on the crystal's structure and ground state.", "Only some starts reach its moments, and DFT often gives such a metal moments that the real one lacks, so this one's may not be real."]}, "run_times": {"this_property": ["r²SCAN relaxation in a fixed cell, 5 runs (20 atoms, 250 k-points, spin-polarised): from 37 s (1 step) to 62 s (2 steps) on 16 vCPUs (Intel Xeon), summing to 4.4 min."]}}